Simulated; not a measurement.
{"formula": "Sc3PtAu2", "space_group": "P4/mmm", "property": "Bader charges", "method": {"name": "r²SCAN, with Bader's analysis of the density", "program": "our DFT code", "known_error": "In our tests on over 100 crystals, our DFT code's and VASP's mean charges of an element differed by 0.01 e in the median, and by about 0.3 e at most, in perchlorates, where our DFT code's match a calculation with all the electrons."}, "notes": ["A Bader charge is not an oxidation state: in a salt it's usually smaller, and in an alloy it also counts how the atoms share the space.", "Our own script averages the atoms' charges, and gives any maximum of the density on a bond between two like atoms of a non-metal or metalloid to those atoms.", "Electrons between the atoms, as in an electride, count as an atom's unless the density has a maximum there.", "The values leave out spin–orbit coupling."], "values": {"mean_charges_e": {"Sc": 1.67, "Pt": -1.81, "Au": -1.6}, "mean_basin_volumes_Å3": {"Sc": 10.7, "Pt": 26.5, "Au": 27.2}}, "structure": {"cell": {"a": 3.341, "c": 10.112}, "sites": [["Sc", "1a", 0, 0, 0], ["Sc", "2g", 0, 0, 0.3417], ["Pt", "1d", 0.5, 0.5, 0.5], ["Au", "2h", 0.5, 0.5, 0.1713]], "relaxed_in": "r²SCAN", "starting_structure": "a calculated one from the Alexandria database"}, "ground_state": {"method": "r²SCAN", "program": "our DFT code", "energy_above_hull_meV_per_atom": 7, "magnetic_order": "none"}, "run_times": {"this_property": ["Our DFT code, r²SCAN single point with Bader charges (6 atoms, 768 k-points): 17 s on 4 vCPUs (AMD EPYC)."]}}